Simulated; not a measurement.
{"formula": "Rb3Pd2F7", "space_group": "I4/mmm", "property": "refractive index and optical absorption", "method": {"name": "r²SCAN by independent particles, moved to HSE06's gap, without excitons, local fields, phonons or spin–orbit coupling", "program": "dft", "known_error": "We have no test on magnets, and in our tests on 54 other crystals with direct gaps over 1.2 eV, it missed the refractive index measured below the gap by 3% on average."}, "notes": ["In a magnet one shift for all transitions is crude, and those within an ion's own shell, which colour many such crystals, are missing.", "The onsets share the error of HSE06's gap. In our one test on a magnet of a 4d or 5d metal HSE06's gap was about 2 eV wider than the measured one, and in 44 magnetic insulators of 3d metals it missed by 0.7 eV on average.", "The remaining notes are on the crystal's structure and ground state.", "r²SCAN can choose the wrong magnetic order, or give one to a crystal that really has none."], "caution": "The crystal's structure or ground state is in some doubt; see the notes after the results.", "structure": {"cell": {"a": 4.303, "c": 22.366}, "sites": [["Rb", "2a", 0, 0, 0], ["Rb", "4e", 0, 0, 0.1837], ["Pd", "4e", 0, 0, 0.4035], ["F", "2b", 0, 0, 0.5], ["F", "4e", 0, 0, 0.3072], ["F", "8g", 0, 0.5, 0.0951]], "relaxed_in": "r²SCAN", "starting_structure": "a calculated one from the Alexandria database"}, "values": {"refractive_index_at_long_wavelengths": 1.75, "electronic_permittivity": 3.06, "refractive_index_at_589_nm": 1.83, "refractive_index_at_589_nm_by_polarisation": {"across c": 1.88, "along c": 1.73}, "birefringence_at_long_wavelengths": 0.109, "birefringence_at_589_nm": 0.151, "abbe_number": 11, "onset_of_direct_absorption_at_1_per_μm_eV": 3.96, "onset_above_band_gap_eV": 0.17, "onset_of_direct_absorption_at_10_per_μm_eV": 3.96, "direct_absorption_at_589_nm_per_μm": 0, "efficiency_of_an_ideal_solar_cell_0.5_μm_thick_by_direct_absorption_percent": 0.0}, "ground_state": {"method": "r²SCAN", "program": "dft", "energy_above_hull_meV_per_atom": 7, "magnetic_order": "antiferromagnetic"}, "notes_on_the_results": {"notes": ["Every transition is moved up by 1.79 eV, which makes the least direct gap 3.96 eV, as in HSE06. The band gap in HSE06 is 3.79 eV, and without phonons nothing is absorbed between the two.", "The transition across r²SCAN's least direct gap is weak: its Kane energy 2|p|²/m is 0.94 eV, as a mean over polarisations (1.4 across c and 0.00 along c). No transition at that point up to 3.0 eV higher has a mean Kane energy of 1 eV. But absorption is strong just above that gap, so the transition across the least direct gap doesn't describe the edge.", "Up to 11 eV, the mean ε₂, smoothed by 0.1 eV, has peaks of 9.3 at 4.1 eV, 1.3 at 7.4 eV, 0.78 at 8.4 eV and 0.99 at 9.6 eV.", "The remaining notes are on the crystal's structure and ground state.", "Without a U, the gap in r²SCAN of a compound with moments on an open d shell can be several times too narrow."]}, "run_times": {"this_property": ["HSE06 single point with band energies (24 atoms, 36 k-points, bands at 7 k-points, spin-polarised): 56 s on 16 vCPUs (AMD EPYC).", "r²SCAN single point with independent-particle optics (24 atoms, 100 k-points, 215 bands, k·p interpolation between the k-points, spin-polarised): 42 s on 16 vCPUs (AMD EPYC).", "r²SCAN single point with independent-particle optics (24 atoms, 100 k-points, 1 k-point for the optics, 57 empty bands, spin-polarised): 29 s on 16 vCPUs (AMD EPYC).", "Together these used 34 vCPU-minutes."]}}